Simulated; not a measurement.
{"formula": "LaMnSbO", "space_group": "P4/nmm", "property": "band gap", "method": {"name": "HSE06, without phonons or spin–orbit coupling, but for the values that name the coupling", "program": "dft", "known_error": "In our tests on eight chalcogenides of divalent manganese, HSE06 missed the measured gap by 0.3 eV on average, and was about 1 eV too narrow in the one oxide."}, "notes": ["That is with the moments along c, and is only an estimate, since a magnet's band edges may be other states in the two methods.", "The remaining notes are on the crystal's structure and ground state.", "r²SCAN can choose the wrong magnetic order, or give one to a crystal that really has none."], "structure": {"origin_choice": 2, "cell": {"a": 4.246, "c": 9.612}, "sites": [["La", "2c", 0.25, 0.25, 0.3811], ["Mn", "2a", 0.75, 0.25, 0], ["Sb", "2c", 0.25, 0.25, 0.8221], ["O", "2b", 0.75, 0.25, 0.5]], "relaxed_in": "r²SCAN", "starting_structure": "a calculated one from the Materials Project"}, "values": {"band_gap_eV": 1.23, "gap_type": "indirect", "valence_top_at": "Γ", "conduction_bottom_at": "M", "least_direct_gap_eV": 1.46, "least_direct_gap_at": "Γ", "band_gap_with_spin_orbit_eV": 1.14}, "ground_state": {"method": "r²SCAN", "program": "dft", "energy_above_hull_meV_per_atom": 0, "band_gap_eV": 0.73, "band_gap_with_spin_orbit_eV": 0.64, "magnetic_order": "antiferromagnetic"}, "notes_on_the_results": {"notes": ["The gap with spin–orbit coupling is HSE06's, less the 0.09 eV that the coupling takes from the gap in r²SCAN on this structure."]}, "run_times": {"this_property": ["HSE06 single point with band energies (8 atoms, 75 k-points, bands at 3 k-points, spin-polarised): 1.7 min on 16 vCPUs (AMD EPYC)."]}}